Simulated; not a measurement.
{"formula": "Y2AlTe", "space_group": "Cmcm", "property": "Bader charges", "method": {"name": "r²SCAN+rVV10, with Bader's analysis of the density", "program": "our DFT code", "known_error": "In our tests on over 100 crystals, our DFT code's and VASP's mean charges of an element differed by 0.01 e in the median, and by about 0.3 e at most, in perchlorates, where our DFT code's match a calculation with all the electrons."}, "notes": ["Sites are numbered by element in the order of the structure's list, and are given only where an element's atoms differ by 0.05 e or more.", "A Bader charge is not an oxidation state: in a salt it's usually smaller, and in an alloy it also counts how the atoms share the space.", "Our own script averages the atoms' charges, and gives any maximum of the density on a bond between two like atoms of a non-metal or metalloid to those atoms.", "Electrons between the atoms, as in an electride, count as an atom's unless the density has a maximum there.", "The values leave out spin–orbit coupling."], "structure": {"cell": {"a": 4.405, "b": 23.359, "c": 4.199}, "sites": [["Y", "4c", 0, 0.0629, 0.25], ["Y", "4c", 0, 0.331, 0.25], ["Al", "4c", 0, 0.4633, 0.25], ["Te", "4c", 0, 0.1943, 0.25]], "relaxed_in": "r²SCAN+rVV10", "starting_structure": "a calculated one from the Alexandria database"}, "values": {"mean_charges_e": {"Y": 1.54, "Al": -1.57, "Te": -1.51}, "charges_of_unlike_sites_e": {"Y1": 1.48, "Y2": 1.6}, "mean_basin_volumes_Å3": {"Y": 18.1, "Al": 32.1, "Te": 39.7}}, "ground_state": {"method": "r²SCAN+rVV10", "program": "our DFT code", "energy_above_hull_meV_per_atom": 0, "magnetic_order": "none"}, "run_times": {"this_property": ["Our DFT code, r²SCAN+rVV10 single point with Bader charges (8 atoms, 480 k-points): 11 s on 16 vCPUs (AMD EPYC)."]}}